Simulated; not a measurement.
{"formula": "Sc4CSe3", "space_group": "Cmmm", "property": "relaxed structure and formation energy", "method": {"name": "r²SCAN", "program": "dft", "known_error": "On compounds other than oxides and halides in our tests, it missed measured formation enthalpies by 0.06 eV per atom and volumes by 1.6% on average. Its competing phases and elements may have used any of our builds. Put on one zero, their energies agreed within 0.13 meV per atom in nine of ten, but about one magnetic run in fifty ended in another state."}, "notes": ["A learned potential took the relaxation's first steps, and DFT finished it. No distortion of lower symmetry was looked for, except any that an order of spins or orbitals brings, so the crystal may be unstable against one.", "The hull is built from a list of measured and predicted phases of these elements, in the same method. Most of those were relaxed by a learned potential and then loosely by DFT, which in a few left the potential's cell as it was.", "In our tests the cohesive energies of 22 transition metals missed by 0.4 eV per atom on average, and a compound carries its elements' errors in proportion.", "The states at the Fermi level are averaged over about 0.1 eV.", "A label such as Sc1 counts that element's sites, in the structure's order.", "The formation energy is relative to hcp Sc (ferromagnetic in r²SCAN, unlike the real metal; the moments lower that metal by about 40 meV per Sc atom), graphite and trigonal Se.", "Our list of phases has no other structure of this formula, so none was compared."], "structure": {"cell": {"a": 7.588, "b": 10.619, "c": 3.666}, "sites": [["Sc", "4g", 0.2936, 0, 0], ["Sc", "4j", 0, 0.2828, 0.5], ["C", "2c", 0.5, 0, 0.5], ["Se", "2d", 0, 0, 0.5], ["Se", "4e", 0.25, 0.25, 0]], "relaxed_in": "r²SCAN", "before_relaxation": {"source": "a calculated one from the Alexandria database", "space_group": "Cmmm", "cell": {"a": 7.62, "b": 10.666, "c": 3.673}, "sites": [["Sc", "4g", 0.2939, 0, 0], ["Sc", "4j", 0, 0.2833, 0.5], ["C", "2c", 0.5, 0, 0.5], ["Se", "2d", 0, 0, 0.5], ["Se", "4e", 0.25, 0.25, 0]]}}, "values": {"formation_energy_eV_per_atom": -1.61, "energy_above_hull_meV_per_atom": 19, "cohesive_energy_eV_per_atom": 5.52, "band_gap_eV": 0.0, "states_at_fermi_level_per_eV_per_atom": 0.36, "unenhanced_sommerfeld_coefficient_mJ_per_K2_per_mol_of_atoms": 0.85, "density_g_per_cm3": 4.82, "volume_Å3_per_atom": 18.46, "magnetic_order": "none", "dimensions_of_bonding": 3, "is_polar": false, "nearest_neighbours_Å": {"Sc–C": 2.31, "Sc–Se": 2.66}, "neighbours": {"Sc1": "2 C at 2.41 Å (99° apart), 4 Se (2 at 2.68 and 2 at 2.88 Å) and 7 Sc (1 at 3.13, 4 at 3.34 and 2 at 3.67 Å) [ScC₂Se₄ octahedron, angles 79 to 99°]", "Sc2": "1 C at 2.31 Å, 5 Se (4 at 2.66 and 1 at 3.00 Å) and 6 Sc (4 at 3.34 and 2 at 3.67 Å) [ScCSe₅ octahedron, uneven bonds, angles 82 to 98°]", "C": "6 Sc (2 at 2.31 and 4 at 2.41 Å)", "Se1": "6 Sc (4 at 2.88 and 2 at 3.00 Å)", "Se2": "6 Sc (4 at 2.66 and 2 at 2.68 Å)"}, "lowest_mixture_of_other_formulas": [{"formula": "Sc6CSe5", "space_group": "C2/m", "share_of_atoms": 0.75, "formation_energy_eV_per_atom": -1.71, "structure_is_by_analogy": true}, {"formula": "Sc2CSe", "space_group": "P6_3/mmc", "share_of_atoms": 0.25, "formation_energy_eV_per_atom": -1.387, "structure_is_from": "OQMD"}], "energy_above_that_mixture_meV_per_atom": 19}, "notes_on_the_results": {"notes": ["Through its 2 C and 4 Se, Sc1 shares edges with 12 Sc, and corners with 6 Sc (Sc–C/Se–Sc 180°). Through its 1 C and 5 Se, Sc2 shares edges with 12 Sc, and corners with 6 Sc (Sc–C/Se–Sc 180°).", "The relaxed crystal is itself among the listed phases, one from Alexandria.", "No lower state came from starting with parallel spins."]}, "run_times": {"relaxation_and_ground_state": ["The learned potential PET-MAD, first guess at the structure, which DFT may not use (8 atoms): 12 s on 4 vCPUs (AMD EPYC).", "r²SCAN single point, 5 runs (8 atoms): from 8 s (240 k-points, light settings) to 19 s (600 k-points) on 4 vCPUs (AMD EPYC), summing to 65 s.", "r²SCAN relaxation (8 atoms, 250 k-points, 6 steps): 8 s on 16 vCPUs (AMD EPYC).", "r²SCAN single point with band energies (8 atoms, 324 k-points, bands at 264 k-points): 11 s on 16 vCPUs (AMD EPYC).", "Together these used 10 vCPU-minutes."]}}